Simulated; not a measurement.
{"formula": "CuC10N2H6I4Br2", "space_group": "P-1", "property": "band gap", "method": {"name": "HSE06, without phonons or spin–orbit coupling, but for the values that name the coupling", "program": "dft", "known_error": "In our tests on 44 magnetic insulators of 3d metals, HSE06 missed the measured gap, mostly an edge of absorption, by 0.7 eV on average, and was usually too wide."}, "notes": ["The least direct gap is taken within one spin.", "HSE06's band edges were sought on its k-mesh, at points where the ground state's bands lie at or near their edges, and where its own levels pointed to a narrower gap. So a place that symmetry doesn't fix is usually taken from those bands, and is only rough.", "That is with the moments along c, and is only an estimate, since a magnet's band edges may be other states in the two methods.", "Coordinates of k are in the reciprocal axes of the conventional cell.", "The remaining notes are on the crystal's structure and ground state.", "r²SCAN+rVV10 can choose the wrong magnetic order, or give one to a crystal that really has none."], "caution": "The crystal's structure or ground state is in some doubt; see the notes after the results.", "values": {"band_gap_eV": 2.47, "gap_type": "indirect", "valence_top_at": "zone-boundary point k = (0, 0, 0.5)", "conduction_bottom_at": "near k = (0.1, 0.38, 0.19)", "least_direct_gap_eV": 2.54, "least_direct_gap_at": "near k = (0, 0.27, 0.52)", "band_gap_with_spin_orbit_eV": 2.45, "sizes_of_the_largest_moments_within_atomic_spheres_μB": {"Cu": 0.61}}, "structure": {"cell": {"a": 6.602, "b": 8.471, "c": 8.576, "alpha": 71.57, "beta": 75.02, "gamma": 90.41}, "sites": [["Cu", "1a", 0, 0, 0], ["C", "2i", 0.0614, 0.3953, 0.1838], ["C", "2i", 0.097, 0.2772, 0.1014], ["C", "2i", 0.138, 0.6076, 0.7101], ["C", "2i", 0.2495, 0.8381, 0.7826], ["C", "2i", 0.2953, 0.7267, 0.693], ["N", "2i", 0.0556, 0.8358, 0.8827], ["H", "2i", 0.1678, 0.5173, 0.6433], ["H", "2i", 0.1863, 0.4877, 0.1668], ["H", "2i", 0.3669, 0.932, 0.7752], ["I", "2i", 0.3962, 0.2621, 0.9489], ["I", "2i", 0.3995, 0.2551, 0.4643], ["Br", "2i", 0.1007, 0.8108, 0.248]], "relaxed_in": "r²SCAN+rVV10", "starting_structure": "a measured one from the Crystallography Open Database"}, "ground_state": {"method": "r²SCAN+rVV10", "program": "dft", "energy_above_hull_meV_per_atom": 308, "band_gap_eV": 1.14, "band_gap_with_spin_orbit_eV": 1.12, "magnetic_order": "ferromagnetic", "kind_of_order_is_decided_in_this_method": false}, "notes_on_the_results": {"notes": ["Both edges belong to the minority spin.", "The gap with spin–orbit coupling is HSE06's, less the 0.02 eV that the coupling takes from the gap in r²SCAN+rVV10 on this structure.", "The remaining notes are on the crystal's structure and ground state.", "The magnetic order is undecided, since the lowest states are too close to rank with confidence.", "The gap depends on the order: in r²SCAN+rVV10 and on the same k-points, another state, with opposed spins and no net moment, has a gap that is 0.05 eV wider."]}, "run_times": {"this_property": ["HSE06 single point with band energies (25 atoms, 24 k-points, bands at 6 k-points, spin-polarised): 45 s on 32 vCPUs (AMD EPYC)."]}}